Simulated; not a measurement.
{"title": "On α-AlF₃(01-12) with one added AlF₃ unit, one Al atom takes 2 NMe₂ in exchange for the surface's halide", "sort": "ligand exchange", "process": "A model of a step in thermal atomic layer etching. Materials and reagents are varied systematically, so this pair needn't be a known or workable etch.", "surface": "α-AlF₃(01-12) with one added AlF₃ unit. The reacting atom is the added Al. It starts with 5 F as neighbours, of which 1 F is terminal.", "notation": "Each energy is that of its equation's right side less the left, so it's negative where energy is released. What isn't in square brackets is a gas. NMe₂ is dimethylamide.", "series": [{"series": "On fluorides and fluorinated surfaces, a metal atom takes 2 NMe₂ in exchange for the surface's halide", "what_changes": "the surface", "here": "α-AlF₃(01-12) with one added AlF₃ unit"}, {"series": "On surfaces of AlF₃, a metal atom takes 2 NMe₂ in exchange for the surface's halide", "what_changes": "the face or the site", "here": "α-AlF₃(01-12) with one added AlF₃ unit"}, {"series": "On α-AlF₃(01-12) with one added AlF₃ unit, one Al atom takes 2 of an anionic ligand in exchange for the surface's halide", "what_changes": "the ligand", "here": "NMe₂"}, {"series": "On α-AlF₃(01-12) with one added AlF₃ unit, one Al atom takes one NMe₂ after another", "what_changes": "their number", "here": 2}], "method": {"slab": "The slab was cut from the crystal, at r²SCAN+rVV10's lattice, as a stoichiometric and nonpolar one whose ending the learned potential PET-MAD chose. Both its sides were relaxed in r²SCAN+rVV10 before its lowest atoms were held. One formula unit was then put on top, in the lowest place that the potential found, as a model of a rough surface. For this record DFT relaxed all but the 56 held atoms of the slab's 196 (Al₄₉F₁₄₇), in a periodic cell of 13.87 by 13.87 Å at 88° (1.92 nm²) that is 32.5 Å high.", "dft": "Plane-wave PAW DFT in our DFT code, with a cutoff of 570 eV (around which the plane waves fade out), the Γ point alone, Gaussian smearing of 0.02 eV and a dipole correction. Each gas is one molecule in a box, at the same cutoff. Structures were converged on r²SCAN+rVV10's own forces, to 0.03 eV/Å unless a doubt says otherwise, by our optimiser, in which a learned potential only chooses the next point. Each energy is then a single point with a search for lower electronic states, magnetic ones included. The values in HSE06-D3(BJ), rev-vdW-DF2, RPBE and ωB97M-V are such single points on r²SCAN+rVV10's structures, and not those methods' own minima or saddles. RPBE has no dispersion term, so can put a state that dispersion binds, as it does a large adsorbed molecule, far too high.", "search": "Each changed surface was searched with the potential PET-MAD-S 1.6, learned from r²SCAN without spin, with D3(BJ) added, in 144 to 480 relaxations from random starts, short hot dynamics, ligands placed anew and hops of anions. Only forms in which every ligand is whole and bonded to the reacting atom, and no other metal atom has moved by over 1.6 Å, were counted. Those counts include a deeper search, from new starts and with more moves of anions, for the surface with 2 NMe₂ on its Al atom and 2 F fewer and the surface without its Al atom and 3 F. The vacancy was also searched without the limit on moves, which gained 0.1 eV at most. More starts were then made from these states' forms and their relatives' (with other ligands, or more or fewer, on this slab or a like one), and most were first relaxed and ranked with a second learned potential. Such a start led DFT to the given form of [the surface with 2 NMe₂ on its Al atom and 2 F fewer]. This record's counts and times leave out that ranking, and the starts that weren't kept. Molecules' shapes and spins were searched with the learned potential OrbMol-v2. DFT relaxed the lowest one or few of each, and its own lowest is given. A lower form may exist.", "crystal": "The bulk crystal is AlF₃ in the space group R-3c, relaxed in r²SCAN+rVV10, with a 5×5×5 mesh of k-points."}, "known_errors": ["This sort missed our check against the temperatures at which chlorosilanes and TiCl₄ begin to etch fluoride powders, which tests only an order. Over 17 cases, the energy of an atom's whole removal from one flat face in r²SCAN+rVV10 put 28 of 38 like pairs (74%) in the measured order, where the mark was 75% and chance gives 50%. Those cases rest on seven slabs, and no other ligand or sort of surface was tested.", "A search with twice the effort and another seed led DFT to a form of one of the changed surfaces over 0.1 eV lower in 11 of 46 repeated cases (by up to 1.33 eV). Those repeats were made without any deeper search. On halides, slabs with 1.5 to 2.1 times the atoms changed 12 cases' energies by 0.076 eV on average (2.1% of their mean size), and by at most 0.22. VASP, on the same structures and where it found the same total moments, changed 26 cases' energies by 0.035 eV on average (1.3% of their mean size), and by at most 0.18. A finer k-mesh changed 24 cases' energies by 0.007 eV on average (0.2% of their mean size), and by at most 0.08.", "With two or more ligands on the atom, one search alone can miss a far lower form. ", "Molecules and crystals passed our check of the changes between like cases, against measured or tabulated enthalpies, which include the vibrations that these energies lack. r²SCAN+rVV10's mean errors, with their shares of the enthalpies' mean size, were 0.17 eV (5%) for 19 sublimations of halides, 0.10 eV (9%) for 13 gaseous dimers and adducts, 0.31 eV (33%) for 9 gas reactions that each exchange two to four F for Cl (half of it from InF₃ alone) and 0.33 eV (35%) for 4 reactions that form gaseous acetylacetonates. In the first two groups its values mostly lie above the enthalpies. On r²SCAN+rVV10's structures the four shares were 4, 8, 50 and 52% in HSE06-D3(BJ); 11, 10, 39 and 46% in rev-vdW-DF2; 43, 42, 41 and 53% in RPBE; 4, 5, 35 and 24% in ωB97M-V.", "Energies are electronic ones, extrapolated to no smearing, with no zero-point, thermal or entropy terms and no spin–orbit coupling. They hold for this slab and coverage, and the slab's size wasn't varied for this case.", "These are differences between minima. No barrier was calculated, nor any decomposition of the ligands, and each gas is the one written molecule, though some would condense or form larger ones."], "values": [{"quantity": "energy to take up the last ligand from its acid", "definition": "[the surface with 1 NMe₂ on its Al atom and 1 F fewer] + HNMe₂ → [the surface with 2 NMe₂ on its Al atom and 2 F fewer] + HF", "eV": {"r²SCAN+rVV10": 0.73, "HSE06-D3(BJ)": 0.67, "rev-vdW-DF2": 0.69, "RPBE": 1.4, "ωB97M-V": 0.63}, "agreement": "The 4 methods with dispersion agree on the sign, and span 0.10 eV, or 14% of r²SCAN+rVV10's value. RPBE, without dispersion, has the same sign as r²SCAN+rVV10."}, {"quantity": "energy for the atom to leave with its ligands", "definition": "[the surface with 2 NMe₂ on its Al atom and 2 F fewer] → [the surface without its Al atom and 3 F] + AlF(NMe₂)₂", "eV": {"r²SCAN+rVV10": 4.43, "HSE06-D3(BJ)": 4.09, "rev-vdW-DF2": 3.75, "RPBE": 1.58, "ωB97M-V": 4.37}, "agreement": "The 4 methods with dispersion agree on the sign, and span 0.68 eV, or 15% of r²SCAN+rVV10's value. RPBE, without dispersion, has the same sign as r²SCAN+rVV10."}, {"quantity": "energy for the atom to leave as its plain halide", "definition": "[the starting surface] → [the surface without its Al atom and 3 F] + AlF₃", "eV": {"r²SCAN+rVV10": 3.51, "HSE06-D3(BJ)": 3.19, "rev-vdW-DF2": 2.85, "RPBE": 1.82, "ωB97M-V": 3.32}, "agreement": "The 4 methods with dispersion agree on the sign, and span 0.66 eV, or 19% of r²SCAN+rVV10's value. RPBE, without dispersion, has the same sign as r²SCAN+rVV10."}, {"quantity": "energy of the whole removal from this site", "definition": "[the starting surface] + 2 HNMe₂ → [the surface without its Al atom and 3 F] + AlF(NMe₂)₂ + 2 HF", "eV": {"r²SCAN+rVV10": 5.52, "HSE06-D3(BJ)": 5.07, "rev-vdW-DF2": 4.76, "RPBE": 3.92, "ωB97M-V": 5.27}, "agreement": "The 4 methods with dispersion agree on the sign, and span 0.76 eV, or 14% of r²SCAN+rVV10's value. RPBE, without dispersion, has the same sign as r²SCAN+rVV10."}, {"quantity": "energy of the whole removal from the bulk crystal", "definition": "[one Al atom's share of the bulk crystal] + 2 HNMe₂ → AlF(NMe₂)₂ + 2 HF", "eV": {"r²SCAN+rVV10": 5.44, "HSE06-D3(BJ)": 5.02, "rev-vdW-DF2": 4.74, "RPBE": 3.92, "ωB97M-V": 5.21}, "agreement": "The 4 methods with dispersion agree on the sign, and span 0.70 eV, or 13% of r²SCAN+rVV10's value. RPBE, without dispersion, has the same sign as r²SCAN+rVV10."}, {"quantity": "dimerisation energy of the product", "definition": "2 AlF(NMe₂)₂ → (AlF(NMe₂)₂)₂", "eV": {"r²SCAN+rVV10": -2.74, "HSE06-D3(BJ)": -2.65, "rev-vdW-DF2": -2.45, "RPBE": -1.69, "ωB97M-V": -2.69}, "agreement": "The 4 methods with dispersion agree on the sign, and span 0.29 eV, or 11% of r²SCAN+rVV10's value. RPBE, without dispersion, has the same sign as r²SCAN+rVV10."}, {"quantity": "energy to take up the last ligand from another reagent", "definition": "[the surface with 1 NMe₂ on its Al atom and 1 F fewer] + Ga(NMe₂)₃ → [the surface with 2 NMe₂ on its Al atom and 2 F fewer] + GaF(NMe₂)₂", "eV": {"r²SCAN+rVV10": -0.01, "HSE06-D3(BJ)": -0.02, "rev-vdW-DF2": 0.0, "RPBE": 0.49, "ωB97M-V": -0.07}, "agreement": "The 4 methods with dispersion span 0.07 eV."}, {"quantity": "energy of the whole removal from this site by that reagent", "definition": "[the starting surface] + 2 Ga(NMe₂)₃ → [the surface without its Al atom and 3 F] + AlF(NMe₂)₂ + 2 GaF(NMe₂)₂", "eV": {"r²SCAN+rVV10": 4.05, "HSE06-D3(BJ)": 3.71, "rev-vdW-DF2": 3.38, "RPBE": 2.1, "ωB97M-V": 3.87}, "agreement": "The 4 methods with dispersion agree on the sign, and span 0.67 eV, or 17% of r²SCAN+rVV10's value. RPBE, without dispersion, has the same sign as r²SCAN+rVV10."}], "notes": ["With 2 NMe₂, the Al atom has moved 3.5 Å from its site."], "states": {"about": "All of these are r²SCAN+rVV10's, unless a key names another method. An atom's number is its place in the cell, and a bonded neighbour is any atom within about 1.3 times the sum of the covalent radii. A slab's gap and edges are those of the whole thin slab at its k-points, surface states and underside included, so they aren't the material's own. Where a molecule has no bound empty level, its LUMO is a state of its box. The dipole is the whole cell's, and is positive where its positive end is on top. Numbers differ from state to state. Positions are those of the reacting atom, its ligands and their bonded neighbours, or of the atoms around a vacancy, with the vacuum along +z.", "each": [{"state": "the starting surface", "formula": "Al₄₉F₁₄₇", "bonded_neighbours_Å": {"Al193": "F195 1.63, F181 1.83, F196 1.84, F194 1.84, F183 1.85"}, "bonds_that_tie_it_to_the_surface_Å": {"Al193": [1.83, 1.84, 1.84, 1.85]}, "bader_charges_e": {"Al193": 2.64}, "gap_eV": {"r²SCAN+rVV10": 6.67, "HSE06-D3(BJ)": 8.11}, "band_edges_from_the_vacuum_eV": {"r²SCAN+rVV10": {"highest_filled": -9.94, "lowest_empty": -3.27}, "HSE06-D3(BJ)": {"highest_filled": -11.13, "lowest_empty": -3.02}}, "dipole_e_Å": 0.18, "positions_Å": "F181 3.50 0.83 16.38; F183 1.04 3.36 16.57; Al193 2.30 2.06 16.99; F194 1.07 0.82 16.41; F195 2.34 2.02 18.61; F196 3.59 3.25 16.41"}, {"state": "the surface with 1 NMe₂ on its Al atom and 1 F fewer", "formula": "Al₄₉C₂H₆NF₁₄₆", "other_starts_relaxed_by_dft_lie_higher_by_eV": [0.2, 0.33, 0.77], "bonded_neighbours_Å": {"Al192": "F194 1.64, F181 1.84, F193 1.88, F195 1.89, N196 1.99"}, "bonds_that_tie_it_to_the_surface_Å": {"Al192": [1.84, 1.88, 1.89]}, "ligands'_bonds_to_metal_atoms_Å": ["NMe₂: N196–Al45 1.94, N196–Al192 1.99"], "rise_from_its_starting_place_Å": 0.0, "bader_charges_e": {"Al192": 2.61, "N196": -1.53, "sum over the ligands": -0.76}, "gap_eV": {"r²SCAN+rVV10": 5.62, "HSE06-D3(BJ)": 6.65}, "dipole_e_Å": 0.55}, {"state": "the surface with 2 NMe₂ on its Al atom and 2 F fewer", "formula": "Al₄₉C₄H₁₂N₂F₁₄₅", "other_starts_relaxed_by_dft_lie_higher_by_eV": [0.12, 0.54, 0.66, 0.75], "bonded_neighbours_Å": {"Al192": "F193 1.66, F194 1.87, F180 1.90, N195 2.02, N204 2.03"}, "bonds_that_tie_it_to_the_surface_Å": {"Al192": [1.87, 1.9]}, "ligands'_bonds_to_metal_atoms_Å": ["NMe₂: N195–Al36 1.94, N195–Al192 2.02", "NMe₂: N204–Al35 1.94, N204–Al192 2.03"], "rise_from_its_starting_place_Å": 0.06, "bader_charges_e": {"Al192": 2.58, "N195": -1.51, "N204": -1.51, "sum over the ligands": -1.52}, "gap_eV": {"r²SCAN+rVV10": 5.31, "HSE06-D3(BJ)": 6.33}, "band_edges_from_the_vacuum_eV": {"r²SCAN+rVV10": {"highest_filled": -7.95, "lowest_empty": -2.64}, "HSE06-D3(BJ)": {"highest_filled": -8.7, "lowest_empty": -2.37}}, "dipole_e_Å": 0.85, "positions_Å": "Al35 3.92 0.36 14.91; Al36 7.46 3.83 14.88; F180 7.02 0.78 16.49; Al192 5.77 2.10 17.05; F193 5.73 2.14 18.71; F194 4.56 3.36 16.36; N195 7.13 3.57 16.77; C196 6.65 4.80 17.45; C197 8.34 3.14 17.55; H198 5.82 5.26 16.92; H199 7.46 5.53 17.52; H200 6.32 4.57 18.47; H201 8.06 2.93 18.58; H202 9.09 3.95 17.56; H203 8.80 2.25 17.13; N204 4.26 0.77 16.77; C205 3.06 1.30 17.49; C206 4.66 -0.45 17.54; H207 2.64 2.16 16.98; H208 3.33 1.60 18.50; H209 2.30 0.52 17.55; H210 5.47 -0.99 17.05; H211 3.81 -1.12 17.64; H212 4.99 -0.16 18.54"}, {"state": "HNMe₂", "formula": "C₂H₇N", "bonded_neighbours_Å": {"H1": "N2 1.01"}, "bader_charges_e": {"H1": 0.34, "N2": -1.03}}, {"state": "HF", "formula": "HF", "bonded_neighbours_Å": {"H1": "F2 0.92"}, "bader_charges_e": {"H1": 0.72, "F2": -0.72}}, {"state": "the surface without its Al atom and 3 F", "formula": "Al₄₈F₁₄₄", "bonded_neighbours_Å": {"F180": "Al35 1.66", "F192": "Al45 1.66", "Al45": "F192 1.66, F173 1.84, F169 1.84, F182 1.85, F174 1.86, F168 1.90", "Al34": "F150 1.73, F173 1.76, F149 1.76, F148 1.76, F152 1.76", "Al47": "F146 1.73, F65 1.75, F169 1.76, F145 1.76, F175 1.76", "F182": "Al16 1.76, Al45 1.85", "Al16": "F101 1.73, F102 1.75, F100 1.76, F182 1.76, F103 1.76"}, "gap_eV": {"r²SCAN+rVV10": 6.76, "HSE06-D3(BJ)": 8.2}, "dipole_e_Å": 0.0, "positions_Å": "Al16 -2.95 3.88 14.53; Al34 3.98 3.88 14.53; Al45 0.55 3.86 14.92; Al47 0.38 0.41 14.53; F180 3.59 0.81 16.50; F182 -1.21 4.09 14.41; F192 0.24 4.27 16.49"}, {"state": "AlF(NMe₂)₂", "formula": "AlC₄H₁₂N₂F", "bonded_neighbours_Å": {"Al1": "F2 1.65, N3 1.76, N12 1.76"}, "bader_charges_e": {"Al1": 2.5, "F2": -0.89, "N3": -1.53, "N12": -1.53}, "homo_lumo_gap_eV": {"r²SCAN+rVV10": 4.43, "HSE06-D3(BJ)": 5.03}, "positions_Å": "Al1 8.96 8.54 8.85; F2 7.75 7.78 9.67; N3 8.49 9.85 7.76; C4 9.37 10.85 7.19; C5 7.11 10.04 7.35; H6 9.02 11.86 7.44; H7 9.41 10.78 6.10; H8 10.39 10.75 7.58; H9 6.75 11.03 7.64; H10 6.47 9.29 7.81; H11 7.01 9.95 6.26; N12 10.61 7.98 9.15; C13 10.92 7.12 10.28; C14 11.77 8.26 8.35; H15 10.03 6.89 10.86; H16 11.65 7.59 10.95; H17 11.35 6.16 9.94; H18 12.25 7.33 8.01; H19 12.53 8.83 8.91; H20 11.51 8.83 7.46"}, {"state": "AlF₃", "formula": "AlF₃", "bonded_neighbours_Å": {"Al1": "F4 1.63, F3 1.63, F2 1.63"}, "bader_charges_e": {"Al1": 2.6, "F4": -0.87}}, {"state": "(AlF(NMe₂)₂)₂", "formula": "Al₂C₈H₂₄N₄F₂", "other_starts_relaxed_by_dft_lie_higher_by_eV": [0.06], "bonded_neighbours_Å": {"Al1": "F2 1.67, N3 1.78, N23 1.94, N12 1.94", "Al21": "F22 1.67, N32 1.78, N12 1.95, N23 1.95"}, "bader_charges_e": {"Al1": 2.53, "Al21": 2.53, "F22": -0.89, "N32": -1.5}}, {"state": "Ga(NMe₂)₃", "formula": "GaC₆H₁₈N₃", "bonded_neighbours_Å": {"Ga1": "N11 1.81, N20 1.81, N2 1.81"}, "bader_charges_e": {"Ga1": 1.65, "N20": -1.27}}, {"state": "GaF(NMe₂)₂", "formula": "GaC₄H₁₂N₂F", "bonded_neighbours_Å": {"Ga1": "F2 1.76, N3 1.79, N12 1.79"}, "bader_charges_e": {"Ga1": 1.75, "F2": -0.75, "N12": -1.28}}]}, "run_times": ["r²SCAN+rVV10 relaxation in our DFT code, with the learned potential PET-MAD choosing the steps, 12 runs (192 to 212 atoms): 73 to 593 s each on 16 vCPUs (AMD EPYC, AMD EPYC 9755, Intel Xeon).", "r²SCAN+rVV10 single point in our DFT code, with a search for lower electronic states, 12 runs (192 to 212 atoms): 101 to 332 s each on 16 vCPUs (AMD EPYC, AMD EPYC 9755).", "search for low forms with the learned potential PET-MAD and D3(BJ), 7 runs (192 to 212 atoms): 1,987 to 7,269 s each on 16 vCPUs (AMD EPYC, Intel Xeon).", "search for low forms with the learned potential PET-MAD and D3(BJ) (196 atoms): 4,768 s on 32 vCPUs (AMD EPYC).", "rev-vdW-DF2 single point in our DFT code, with a search for lower electronic states, 5 runs (192 to 212 atoms): 75 to 184 s each on 16 vCPUs (AMD EPYC, AMD EPYC 9755).", "RPBE single point in our DFT code, with a search for lower electronic states, 5 runs (192 to 212 atoms): 63 to 113 s each on 16 vCPUs (AMD EPYC, AMD EPYC 9755, Intel Xeon).", "HSE06-D3(BJ) single point in our DFT code, with a search for lower electronic states, 2 runs (196 to 204 atoms): 17 to 20 s each on one H200.", "ωB97M-V single point in our DFT code, with a search for lower electronic states, 2 runs (196 to 204 atoms): 51 to 52 s each on one H200.", "HSE06-D3(BJ) single point in our DFT code, with a search for lower electronic states (212 atoms): 21 s on one H100.", "ωB97M-V single point in our DFT code, with a search for lower electronic states (212 atoms): 58 s on one H100.", "search for a molecule's low forms with the learned potential OrbMol-v2, 7 runs (2 to 39 atoms): 16 to 147 s each on 8 vCPUs (AMD EPYC, Intel Xeon).", "r²SCAN+rVV10 relaxation of a molecule in our DFT code, with the learned potential OrbMol-v2 choosing the steps, 8 runs (2 to 40 atoms): 12 to 54 s each on 16 vCPUs (AMD EPYC).", "r²SCAN+rVV10 single point of a molecule in our DFT code, with a search for lower electronic states, 3 runs (2 to 10 atoms): 29 to 39 s each on 8 vCPUs (AMD EPYC).", "rev-vdW-DF2 single point of a molecule in our DFT code, with a search for lower electronic states, 4 runs (2 to 20 atoms): 18 to 30 s each on 8 vCPUs (AMD EPYC).", "RPBE single point of a molecule in our DFT code, with a search for lower electronic states, 4 runs (2 to 20 atoms): 9 to 17 s each on 8 vCPUs (AMD EPYC).", "HSE06-D3(BJ) single point of a molecule in our DFT code, with a search for lower electronic states, 3 runs (2 to 10 atoms): 19 to 29 s each on 8 vCPUs (AMD EPYC).", "ωB97M-V single point of a molecule in our DFT code, with a search for lower electronic states, 3 runs (2 to 10 atoms): 63 to 83 s each on 8 vCPUs (AMD EPYC).", "HSE06-D3(BJ) single point in our DFT code, with a search for lower electronic states, 2 runs (192 atoms): 418 to 428 s each on 16 vCPUs (AMD EPYC).", "ωB97M-V single point in our DFT code, with a search for lower electronic states, 2 runs (192 atoms): 1,727 to 2,219 s each on 16 vCPUs (AMD EPYC).", "a run of our DFT code that needed more memory (20 atoms): 30 s on 8 vCPUs (AMD EPYC).", "r²SCAN+rVV10 single point of a molecule in our DFT code, with a search for lower electronic states, 5 runs (20 to 40 atoms): 36 to 97 s each on 16 vCPUs (AMD EPYC, Intel Xeon).", "HSE06-D3(BJ) single point of a molecule in our DFT code, with a search for lower electronic states (20 atoms): 99 s on 16 vCPUs (Intel Xeon).", "ωB97M-V single point of a molecule in our DFT code, with a search for lower electronic states, 3 runs (20 to 28 atoms): 17 to 29 s each on one H200.", "rev-vdW-DF2 single point of a molecule in our DFT code, with a search for lower electronic states, 3 runs (20 to 40 atoms): 24 to 41 s each on 16 vCPUs (AMD EPYC).", "RPBE single point of a molecule in our DFT code, with a search for lower electronic states, 3 runs (20 to 40 atoms): 15 to 30 s each on 16 vCPUs (AMD EPYC).", "HSE06-D3(BJ) single point of a molecule in our DFT code, with a search for lower electronic states, 3 runs (20 to 40 atoms): 13 to 17 s each on one H200.", "a run of our DFT code that needed more memory (40 atoms): 242 s on 16 vCPUs (AMD EPYC 9755).", "ωB97M-V single point of a molecule in our DFT code, with a search for lower electronic states (40 atoms): 254 s on 32 vCPUs (Intel Xeon).", "r²SCAN+rVV10 single point of the bulk crystal in our DFT code, with a search for lower electronic states (8 atoms): 4 s on 16 vCPUs (AMD EPYC).", "rev-vdW-DF2 single point of the bulk crystal in our DFT code, with a search for lower electronic states (8 atoms): 4 s on 16 vCPUs (AMD EPYC).", "RPBE single point of the bulk crystal in our DFT code, with a search for lower electronic states (8 atoms): 3 s on 16 vCPUs (AMD EPYC).", "HSE06-D3(BJ) single point of the bulk crystal in our DFT code, with a search for lower electronic states (8 atoms): 42 s on 16 vCPUs (AMD EPYC).", "ωB97M-V single point of the bulk crystal in our DFT code, with a search for lower electronic states (8 atoms): 23 s on one H200."]}